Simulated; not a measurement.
{"formula": "La2Fe5Si4", "space_group": "Fmmm", "property": "magnetocrystalline anisotropy and orbital moments", "method": {"name": "r²SCAN with spin–orbit coupling, in the projected form, by second variation, summed by tetrahedra, without the spins' canting", "program": "dft", "known_error": "On 20 ferromagnetic metals in our tests, given their measured structures and orders, it had the measured easy direction for 16 and the anisotropy constant within a factor of two for 10, but another order can reverse its sign. r²SCAN has no unique form for spins that can tilt. On 60 random magnets with small cells, in the DFT code but with smearing, older PAW data and coarser k-meshes, the spin–orbit part in its multicollinear form, which we trust less, differed from the projected form's by a median of 21%, and had the other sign for 6."}, "notes": ["These values belong to the calculated collinear order, which may well not be the real one, and another order would have others.", "The anisotropy is for 0 K, and includes the dipolar energy. We haven't tested the orbital moments against measurements.", "The remaining notes are on the crystal's structure and ground state.", "r²SCAN puts the magnetic metals Cr, Fe and Co too low in energy beside many of their compounds, so one that has been made can seem unstable, most of all where that element is among its competing phases.", "r²SCAN can give a metal moments that are too large, or that the real one lacks, and can choose the wrong order."], "values": {"anisotropy_constant_MJ_per_m3": 0.75, "anisotropy_energy_meV_per_magnetic_atom": 0.17, "easy_axis": "a", "hard_axis": "b", "direction_is_clear_of_the_k_point_error": true, "spin_magnetisation_T": 0.15, "orbital_moments_μB": {"spins along a": {"La": -0.001, "Fe1": 0.039, "Fe2": 0.061, "Fe3": 0.06}, "spins along c": {"La": 0.003, "Fe1": 0.067, "Fe2": 0.068, "Fe3": 0.05}}}, "structure": {"cell": {"a": 5.598, "b": 9.743, "c": 13.489}, "sites": [["La", "8i", 0, 0, 0.3632], ["Fe", "4a", 0, 0, 0], ["Fe", "8e", 0.25, 0.25, 0], ["Fe", "8f", 0.25, 0.25, 0.25], ["Si", "16m", 0, 0.1504, 0.1325]], "relaxed_in": "r²SCAN", "starting_structure": "a guess, made by putting other elements into a known structure and scaling its cell"}, "ground_state": {"method": "r²SCAN", "program": "dft", "energy_above_hull_meV_per_atom": 127, "magnetic_order": "ferrimagnetic"}, "notes_on_the_results": {"notes": ["In the calculated order, spins are parallel out to 2.81 Å, and opposed in all of the Fe2–Fe3 pairs at 3.37 Å and in all at 4.38 Å. An element's sites are numbered as they come in the structure. The real crystal's pattern can be another.", "Spin–orbit coupling is added to the collinear state by second variation. In r²SCAN the spin moments within atomic spheres are La −0.07, Fe1 2.19, Fe2 2.68, Fe3 −2.22 μB.", "The easiest direction is a. Spins along c cost 0.173 meV per magnetic atom more, and along b, the hardest, 0.231. The barrier between the first two is K = 0.75 MJ/m³, to within about 0.01 from the k-points and how they are summed.", "In meV per magnetic atom, the energy along c less that along a is made of +0.103 from spin–orbit coupling in second variation with smearing, +0.005 from removing the smearing and +0.065 from the dipolar fields between the atoms (without a sample's shape). Half the change in each element's spin–orbit energy is La +0.047, Fe +0.056, Si +0.000. That splits what two elements cause together equally between them, and would add up to the first part if second order were exact.", "Orbital moments are means over a site's atoms, projected on orthogonalised (Löwdin) atomic orbitals, in second variation, and positive where parallel to the atom's spin.", "The anisotropy field 2|K|/M would be 12.7 T and the hardness 6.50, but no field, magnetic hardness or energy product is given as a value where μ₀M is under 0.2 T.", "The dipolar part is summed over the spin density of the run without spin–orbit coupling. It leaves out each atom's field on itself, taking an atom to be all the points that lie nearest to it. With touching spheres as the atoms, it would be +0.061 meV per magnetic atom, in place of +0.065.", "In its projected form, r²SCAN sees the spin density only along the direction that is being tested, so a tilt of the spins away from that direction has no exchange field. Symmetry lets the spins cant when they lie along some of these directions. The projected form leaves out the energy of that canting, which can exceed the whole anisotropy, and reverse its sign.", "The finest k-mesh has 2,744 points. The directions' energies are summed on it by tetrahedra, which have no smearing but converge more slowly with the k-mesh. The density, the spin and orbital moments and the elements' shares have a Gaussian smearing of 0.1 eV. The PAW data and the cutoff, of 561 eV, are the defaults of the DFT code."]}, "run_times": {"this_property": ["r²SCAN single point (11 atoms, 7×7×7 k-mesh, spin-polarised): 68 s on 4 vCPUs (Intel Xeon).", "NumPy and SciPy, dipolar sum over the spin density: 10 s on 4 vCPUs (Intel Xeon).", "r²SCAN single point with force-theorem magnetic anisotropy, continued from the converged state (11 atoms, 7×7×7 k-mesh, 14×14×14 k-mesh for the non-self-consistent bands, spin-polarised): 11 min on 4 vCPUs (Intel Xeon).", "Together these used 49 vCPU-minutes."]}}